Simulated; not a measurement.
{"formula": "MgAg5Sn", "space_group": "C2/c", "property": "electric field gradients and quadrupole couplings", "method": {"name": "r²SCAN", "program": "dft", "known_error": "In our tests on 74 crystals, 83 quadrupole couplings of various elements lay typically 10% from the measured ones, and within 25% four times in five, though small ones can be far off."}, "notes": ["The gradients are for atoms at rest. Vzz is the tensor's principal value of largest size. A coupling is the size of eQVzz/h, for the isotope's tabulated quadrupole moment Q (Stone, IAEA, INDC(NDS)-0833, 2021). A site's number counts its element's sites in the structure's order.", "Spin–orbit coupling is left out, which can move the gradients at and beside Sn. In our tests it moved some heavy elements' by next to nothing, and Bi's in Bi₂Se₃ by over half.", "The remaining notes are on the crystal's structure and ground state.", "r²SCAN puts grey tin, the reference for Sn, about 0.1 eV per atom too far below white tin, the metal (against the real difference in Mehl et al., arXiv:2010.07168). So a metal's formation energy can be about 0.1 eV too high for each Sn atom, as our fit to measured intermetallics also finds, with a wide scatter. That changes its energy above the hull only where elemental Sn is a competing phase."], "caution": "Some of these results are doubtful; see the notes after them.", "structure": {"cell": {"a": 7.21, "b": 8.015, "c": 9.762, "beta": 111.25}, "sites": [["Mg", "4e", 0, 0.2463, 0.25], ["Ag", "4e", 0, 0.5903, 0.25], ["Ag", "8f", 0.1181, 0.0715, 0.6623], ["Ag", "8f", 0.1809, 0.4039, 0.5377], ["Sn", "4c", 0.25, 0.25, 0]], "relaxed_in": "r²SCAN", "starting_structure": "a calculated one from the Alexandria database"}, "values": {"sites": {"Mg": {"Vzz_1e21_V_per_m2": 1.81, "asymmetry": 0.06, "Vzz_axis": "at 90° to its shortest bond (to Ag)", "isotope": "25Mg", "quadrupole_coupling_size_MHz": 8.71, "highest_NQR_line_MHz": 2.61}, "Ag1": {"Vzz_1e21_V_per_m2": 3.16, "asymmetry": 0.38}, "Ag2": {"Vzz_1e21_V_per_m2": 4.95, "asymmetry": 0.85}, "Ag3": {"Vzz_1e21_V_per_m2": 4.28, "asymmetry": 0.87}, "Sn": {"Vzz_1e21_V_per_m2": 10.6, "asymmetry": 0.84}}}, "ground_state": {"method": "r²SCAN", "program": "dft", "energy_above_hull_meV_per_atom": 67, "magnetic_order": "none"}, "notes_on_the_results": {"notes": ["At Ag1, Ag2, Ag3 and Sn, a coarser mesh of k-points may change the gradient by up to a quarter, or by 0.04 × 10²¹ V/m² where it is small.", "Where the asymmetry is near 1, Vzz's sign and axis say little."]}, "run_times": {"this_property": ["r²SCAN single point with electric field gradients, 2 runs (14 atoms): 12 s (324 k-points) and 22 s (768 k-points) on 16 vCPUs (AMD EPYC)."]}}